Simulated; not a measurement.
{"formula": "RuGa", "space_group": "Pm-3m", "property": "relaxed structure and ground state", "method": {"name": "revPBE", "program": "dft", "in_general": "The crystal is relaxed with density functional theory in a plane-wave PAW code, using revPBE, a GGA functional, with spin. DFT starts from a learned potential's guess (PET-MAD or PET-OMat) where that lies near the starting structure, and from the starting structure too where the guess goes far. A few collinear magnetic orders are tried wherever a moment survives, and the relaxation keeps the starting symmetry unless such an order lowers it. All this is at 0 K, for perfectly ordered crystals, without zero-point energy, spin–orbit coupling, a Hubbard U or long-range dispersion forces."}, "structure": {"cell": {"a": 3.042}, "sites": [["Ru", "1a", 0, 0, 0], ["Ga", "1b", 0.5, 0.5, 0.5]], "relaxed_in": "revPBE", "starting_structure": "a measured one from the Crystallography Open Database", "before_relaxation": {"space_group": "Pm-3m", "cell": {"a": 3.01}, "sites": [["Ru", "1a", 0, 0, 0], ["Ga", "1b", 0.5, 0.5, 0.5]]}}, "values": {"volume_Å3_per_atom": 14.08, "density_g_per_cm3": 10.07, "formation_energy_eV_per_atom": -0.261, "band_gap_eV": 0.0, "magnetic_order": "none"}, "measured": ["Measured at an unlisted temperature: a = 3.010 Å (Monatshefte für Chemie 94, 838, 1963; COD 1523920). The relaxed volume is 3.2% larger."], "notes_on_the_results": {"notes": ["Relaxed RuGa: space group Pm-3m, 2 atoms in the primitive cell, 14.08 Å³ per atom, 10.07 g/cm³", "Neighbours: Ru has 8 Ga at 2.63 Å and 6 Ru at 3.04 Å. Ga has 8 Ru at 2.63 Å and 6 Ga at 3.04 Å.", "Formation energy: −0.261 eV per atom, from hcp Ru (space group P6_3/mmc) and α-Ga (space group Cmce).", "Magnetism: no moments. No lower state came from starting with parallel or opposed spins.", "Band gap (revPBE): none, so it is a metal. The density of states at the Fermi level, averaged over about 0.1 eV, is 0.98 per eV per atom."]}, "run_times": {"this_calculation": ["revPBE single point, 8 runs: from 2 s (2 atoms, 500 k-points, spin-polarised) to 18 s (4 atoms, 1,024 k-points, spin-polarised, light settings) on 4 vCPUs (Intel Xeon), summing to 49 s.", "revPBE relaxation, 2 runs (2 atoms): 9 s (3,456 k-points, 5 steps) and 13 s (8,788 k-points, 4 steps) on 4 vCPUs (Intel Xeon).", "revPBE single point with band energies (2 atoms, 1,458 k-points, bands at 248 k-points): 3 s on 4 vCPUs (Intel Xeon).", "Together these used 4.9 vCPU-minutes."]}}